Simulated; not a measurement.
{"formula": "Co2PdPtGe2", "space_group": "P4mm", "property": "plasma frequency and Fermi velocity", "method": {"name": "r²SCAN", "program": "The DFT code and BoltzTraP2 26.3.1", "known_error": "In our tests on 28 metals, its plasma frequencies missed the measured ones by 13% in the median and were mostly too high, most of all in the magnets Fe and FeSn, at 1.7 and 2.6 times the measured."}, "notes": ["BoltzTraP2 interpolated the bands from 771 irreducible k-points. The sums over the Fermi surface are at 300 K, without spin–orbit coupling, averaged over magnetic domains. The plasma frequency is Drude's, unscreened. All electrons are taken to have one mean free path λ, which isn't calculated. Correlations that make electrons heavier are left out.", "These are the figures of the magnetic order that is given, and can change much with that order.", "The remaining notes are on the crystal's structure and ground state.", "r²SCAN puts the magnetic metals Cr, Fe and Co too low in energy beside many of their compounds, so one that has been made can seem unstable, most of all where that element is among its competing phases.", "r²SCAN can give a metal moments that are too large, or that the real one lacks, and can choose the wrong order."], "caution": "The crystal's structure or ground state is in some doubt; see the notes after the results.", "values": {"plasma_frequency_eV": 1.67, "rms_fermi_velocity_1e5_m_per_s": 2.34, "resistivity_times_mean_free_path_1e-16_ohm_m2": 47.1, "lowest_plasma_frequency_eV": 1.52, "highest_plasma_frequency_eV": 1.73, "resistivity_times_mean_free_path_along_best_axis_1e-16_ohm_m2": 45.0, "resistivity_times_mean_free_path_along_worst_axis_1e-16_ohm_m2": 51.8}, "structure": {"cell": {"a": 3.634, "c": 6.233}, "sites": [["Co", "2c", 0.5, 0, 0], ["Pd", "1a", 0, 0, 0.3578], ["Pt", "1b", 0.5, 0.5, 0.6455], ["Ge", "1a", 0, 0, 0.7499], ["Ge", "1b", 0.5, 0.5, 0.2489]], "relaxed_in": "r²SCAN", "starting_structure": "a calculated one from the Open Quantum Materials Database"}, "ground_state": {"method": "r²SCAN", "program": "dft", "energy_above_hull_meV_per_atom": 115, "magnetic_order": "antiferromagnetic"}, "notes_on_the_results": {"notes": ["The plasma frequency is 1.73 eV in the ab plane and 1.52 along c, with a root mean square of 1.67. On their own k-mesh, these sums have 0.27 states per eV and atom at the Fermi level.", "The resistivity times λ is 45.0 × 10⁻¹⁶ Ω m² in the ab plane and 51.8 along c, with a harmonic mean of 47.1.", "The remaining notes are on the crystal's structure and ground state.", "In its magnetic order, a distortion strains the crystal by up to 1.4% and shifts atoms by up to 0.06 Å, which is averaged out in the structure that is given."]}, "run_times": {"this_property": ["r²SCAN single point with band energies, 13 runs (24 atoms, 288 k-points, spin-polarised): from 1.8 min (bands at 48 k-points) to 3.9 min (bands at 257 k-points) on 16 vCPUs (AMD EPYC), summing to 38 min.", "BoltzTraP2, band interpolation and Boltzmann transport, 4 runs (24 atoms, 20 bands): from 4 s (48 irreducible k-points) to 11 s (771 irreducible k-points) on 4 vCPUs (AMD EPYC), summing to 26 s.", "Together these used 10 vCPU-hours."]}}